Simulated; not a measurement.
{"formula": "BiF4", "space_group": "I4/mmm", "property": "electric field gradients and quadrupole couplings", "method": {"name": "r²SCAN+rVV10", "program": "dft", "known_error": "In our tests on 74 crystals, 83 quadrupole couplings of various elements lay typically 10% from the measured ones, and within 25% four times in five, though small ones can be far off."}, "notes": ["The gradients are for atoms at rest. Vzz is the tensor's principal value of largest size. A coupling is the size of eQVzz/h, for the isotope's tabulated quadrupole moment Q (Stone, IAEA, INDC(NDS)-0833, 2021, and for Bi arXiv:2503.19488). A site's number counts its element's sites in the structure's order. The gradients are calculated with harder PAW data than usual, which can change the gradients at elements other than Bi by about a tenth.", "Spin–orbit coupling is left out, which can move the gradients at and beside Bi. In our tests it moved some heavy elements' by next to nothing, and Bi's in Bi₂Se₃ by over half.", "The remaining notes are on the crystal's structure and ground state.", "The gap of a halide in r²SCAN+rVV10 is typically 25 to 35% too narrow, by our tests."], "values": {"sites": {"Bi1": {"Vzz_1e21_V_per_m2": 9.72, "asymmetry": 0.0, "Vzz_axis": "along c", "isotope": "209Bi", "quadrupole_coupling_size_MHz": 99.2, "highest_NQR_line_MHz": 16.5}, "Bi2": {"Vzz_1e21_V_per_m2": 14.1, "asymmetry": 0.0, "Vzz_axis": "along c", "isotope": "209Bi", "quadrupole_coupling_size_MHz": 143, "highest_NQR_line_MHz": 23.9}, "F": {"Vzz_1e21_V_per_m2": 15.2, "asymmetry": 0.31}}}, "structure": {"cell": {"a": 5.336, "c": 10.536}, "sites": [["Bi", "2a", 0, 0, 0], ["Bi", "2b", 0, 0, 0.5], ["F", "16m", 0.2327, 0.2327, 0.1143]], "relaxed_in": "r²SCAN+rVV10", "starting_structure": "a calculated one from the Materials Project"}, "ground_state": {"method": "r²SCAN+rVV10", "program": "dft", "energy_above_hull_meV_per_atom": 110, "magnetic_order": "none"}, "notes_on_the_results": {"notes": ["By Löwdin's projections, Bi1's p orbital along the axis of Vzz holds 0.44 electrons, and the two across it 0.48 each on average; Bi2's p orbital along the axis of Vzz holds 0.36 electrons, and the two across it 0.42 each on average. These counts move charge from anions to cations, so they compare only between sites with like neighbours, and to about 0.03 electron. In our tests an imbalance of under 0.2 electron followed the gradient poorly.", "The remaining notes are on the crystal's structure and ground state.", "Another structure of this formula, one from Alexandria in space group I4_1/amd, lies 46 meV per atom below the crystal."]}, "run_times": {"this_property": ["r²SCAN+rVV10 single point with electric field gradients (10 atoms, 245 k-points, 800 eV cutoff): 22 s on 4 vCPUs (AMD EPYC).", "r²SCAN+rVV10 single point (10 atoms, 245 k-points): 11 s on 4 vCPUs (AMD EPYC).", "Together these used 2.2 vCPU-minutes."]}}